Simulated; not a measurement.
{"formula": "YAuZn3", "space_group": "Cmcm", "property": "optical response and colour of a metal", "method": {"name": "r²SCAN", "program": "dft", "known_error": "In our tests on 21 metals, its reflectance near 633 nm missed the measured one by 4 percentage points in the median, but by 19 to 28 in copper, TiN and AuAl₂, and in an earlier test by 38 in VN."}, "notes": ["The spectrum is that of independent particles, without local fields or spin–orbit coupling. The free electrons' damping isn't calculated, but taken as 0.1 eV. The transitions between bands are smeared by 0.1 eV, and their lifetimes, which would smooth peaks and dips, are left out.", "A reflectance is a flat surface's at normal incidence, and the colour is that of its mirror reflection in daylight. They and ε are means over polarisations. The film is free-standing and has that mean ε, and the sunlight is AM1.5G. The sphere is far smaller than the wavelength, and a value for a range is a mean over photon energy. The dip is the lowest clear local minimum from 390 to 750 nm, and its place is only rough.", "r²SCAN puts the filled d bands of Au too high, so any transitions from them begin too low, in a true metal by some tenths of an eV.", "The lowest plasmon is taken as the first energy at which ε₁ rises through zero with an ε₂ under 2, or under 5 if that zero is sharp. The strongest peak of energy loss can lie far higher. Over 8 eV ε₁ often grazes zero, so the plasmon can be many eV wide, and another zero could have counted. Its energy hasn't been tested against measurement."], "structure": {"cell": {"a": 5.677, "b": 11.495, "c": 5.687}, "sites": [["Y", "4c", 0, 0.2505, 0.25], ["Au", "4c", 0, 0.8521, 0.25], ["Zn", "4c", 0, 0.632, 0.25], ["Zn", "8e", 0.2498, 0, 0]], "relaxed_in": "r²SCAN", "starting_structure": "a calculated one from the Alexandria database"}, "values": {"unscreened_plasma_energy_of_free_electrons_eV": 6.01, "least_unscreened_plasma_energy_over_polarisations_eV": 5.43, "polarisation_of_plasmon_and_onset": "along c", "lowest_plasmon_eV": 12.55, "interband_onset_eV": null, "reflectance_percent": {"450 nm": 49, "550 nm": 60, "633 nm": 76, "650 nm": 77}, "permittivity_at_633_nm": {"ε1": -13, "ε2": 8.4}, "dip_in_reflectance": {"wavelength_nm": 390, "reflectance_percent": 43}, "interband_ε2": {"0.5 eV": 109, "0.75 eV": 54, "1 eV": 28, "1.25 eV": 17, "1.5 eV": 15, "2 eV": 7.6, "3 eV": 8.3, "5 eV": 6.0}, "plasmonic_quality_−ε1/ε2_at_633_nm": 1.5, "colour_CIELAB": {"L*": 83, "a*": 6, "b*": 13, "C*": 14}, "sunlight_absorbed_by_an_opaque_piece_percent": 27, "daylight_through_a_10_nm_film_percent": 42, "width_of_hyperbolic_range_eV": 0.0, "absorption_of_a_small_sphere_in_water_um2_per_um3": {"400 to 700 nm": 26, "700 to 1350 nm": 3.2}, "mean_interband_ε2_from_800_to_2500_nm": 39}, "ground_state": {"method": "r²SCAN", "program": "dft", "energy_above_hull_meV_per_atom": 32, "magnetic_order": "none"}, "notes_on_the_results": {"notes": ["The free electrons' plasma energy is 6.01 eV (6.1 along a, 5.4 along b and 6.5 along c). The plasmon is given for light polarised along c, where the crystal conducts best. With the transitions between bands, the lowest plasmon lies at 12.55 eV, where that polarisation's ε₁ rises through zero and ε₂, with the free electrons' part, is 0.82.", "Up to 8 eV, the mean ε₂ of the transitions between bands has a local peak of 11 at 3.6 eV. For light polarised along c, the ε₂ of the transitions between bands is already over 1 at 0.3 eV, the lowest energy that is looked at, so no onset is given. A clear window, in which it stays under 1 just above the plasmon, is looked for only where the plasmon lies under 5 eV.", "At 633 nm, depending on the polarisation, it reflects 78% along a, 72% along b and 78% along c, a contrast of 6 points.", "The absorption of a small sphere of it in water has no strong, clear peak between 0.5 and 5 eV, but rises to 82 μm² per μm³ by 5 eV. The sphere's plasmon needs ε₁ near −3.5 and a small ε₂.", "From 2.73 eV to 3.63 eV, ε₁ is negative for one polarisation and positive for another. But to count as hyperbolic it has to be larger in size than ε₂ in both, and no such range is 0.05 eV wide. Within that stretch it comes nearest at 3.36 eV, where ε is −2.7 + 8.1i along a, 3.9 + 11i along b and −2.4 + 8.0i along c."]}, "run_times": {"this_property": ["r²SCAN single point with independent-particle optics (10 atoms, 320 k-points, 80-point k-mesh for the optics, 133 bands, k·p interpolation between the k-points): 99 s on 4 vCPUs (AMD EPYC)."]}}